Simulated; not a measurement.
{"formula": "Np2MnIr3", "space_group": "R-3m", "property": "relaxed structure and formation energy", "method": {"name": "r²SCAN", "program": "dft", "known_error": "On compounds of Pa to Cm in our tests, with or without rVV10, it missed over 50 measured formation enthalpies by 0.07 to 0.08 eV per atom and 147 volumes by 2.2% on average."}, "notes": ["A learned potential took the relaxation's first steps, and DFT finished it. No distortion of lower symmetry was looked for, except any that an order of spins or orbitals brings, so the crystal may be unstable against one.", "The values with spin–orbit coupling rest on a further run, with no atom moved and the spins started along c. All the others leave it out. With Pa to Cm we haven't tested the coupling's effect on the formation energy against measurement, and it can differ much between functionals and between programs.", "The hull is built from a list of measured and predicted phases of these elements, in the same method. Most of those were relaxed by a learned potential and then loosely by DFT, which in a few left the potential's cell as it was.", "In our tests the cohesive energies of 22 transition metals missed by 0.4 eV per atom on average, and a compound carries its elements' errors in proportion.", "In our tests the cohesive energies of Th to Cm missed by up to 1 eV per atom.", "The states at the Fermi level are averaged over about 0.1 eV.", "Our list of phases has no other structure of this formula, so none was compared.", "A partly filled 5f shell has several states in r²SCAN, and a calculation can end in one that is up to 0.1 eV per atom above the lowest, with another gap and another ranking of the magnetic orders. In our tests, r²SCAN's volumes for metals with moments on uranium, plutonium or americium ran from 6% too small to 15% too large.", "The moments on neptunium are the spins alone, without the orbital moment, which opposes the spin and is usually as large or larger. The real moments on neptunium, and their order, may be quite different, and in many such metals they vanish.", "Neptunium has no stable isotope, so this crystal is radioactive.", "DFT can miss strong correlation in the 5f bands of neptunium, so the real states at the Fermi level may be quite different.", "r²SCAN can give a metal moments that are too large, or that the real one lacks, and can choose the wrong order."], "caution": "Some of these results are doubtful; see the notes after them.", "structure": {"cell": {"a": 5.5, "c": 12.344}, "sites": [["Np", "6c", 0, 0, 0.3746], ["Mn", "3a", 0, 0, 0], ["Ir", "9d", 0.5, 0, 0.5]], "relaxed_in": "r²SCAN", "before_relaxation": {"source": "a guess, made by putting other elements into another crystal's structure, and relaxing or resizing it with learned potentials", "space_group": "R-3m", "cell": {"a": 5.521, "c": 12.193}, "sites": [["Np", "6c", 0, 0, 0.3776], ["Mn", "3a", 0, 0, 0], ["Ir", "9d", 0.5, 0, 0.5]]}}, "values": {"formation_energy_eV_per_atom": -0.73, "energy_above_hull_meV_per_atom": 0, "cohesive_energy_eV_per_atom": 6.28, "band_gap_eV": 0.0, "states_at_fermi_level_per_eV_per_atom": 0.95, "unenhanced_sommerfeld_coefficient_mJ_per_K2_per_mol_of_atoms": 2.23, "density_g_per_cm3": 17.03, "volume_Å3_per_atom": 17.97, "magnetic_order": "ferrimagnetic", "kind_of_order_is_decided_in_this_method": true, "net_moment_μB_per_formula_unit": 4.12, "formation_energy_with_spin_orbit_eV_per_atom": -0.727, "band_gap_with_spin_orbit_eV": 0.0, "states_at_fermi_level_with_spin_orbit_per_eV_per_atom": 1.15, "dimensions_of_bonding": 3, "is_polar": false, "nearest_neighbours_Å": {"Mn–Ir": 2.6, "Np–Ir": 3.02}, "neighbours": {"Np": "9 Ir (3 at 3.02 and 6 at 3.16 Å), 4 Np (1 at 3.10 and 3 at 3.33 Å) and 3 Mn at 3.22 Å", "Mn": "6 Ir at 2.60 Å and 6 Np at 3.22 Å [icosahedron]", "Ir": "2 Mn at 2.60 Å, 4 Ir at 2.75 Å and 6 Np (2 at 3.02 and 4 at 3.16 Å) [icosahedron]"}, "lowest_mixture_of_other_formulas": [{"formula": "NpIr", "space_group": "Cmcm", "share_of_atoms": 0.667, "formation_energy_eV_per_atom": -0.748, "structure_is_by_analogy": true}, {"formula": "MnIr", "space_group": "P4/mmm", "share_of_atoms": 0.333, "formation_energy_eV_per_atom": -0.471, "structure_is_by_analogy": true}], "energy_above_that_mixture_meV_per_atom": -75}, "notes_on_the_results": {"notes": ["The formation energy is relative to α-Np, antiferromagnetic δ-Mn (lower in r²SCAN than its usual form) and fcc Ir.", "The relaxed crystal is itself among the listed phases, one built by analogy with a form of Np₂Ir₃Al.", "Spin–orbit coupling's change in the states at the Fermi level is so large that it may come from a sharp peak in the density of states, and is then unreliable."]}, "run_times": {"relaxation_and_ground_state": ["The learned potential PET-OMat, first guess at the structure, which DFT may not use (6 atoms): 9 s on 4 vCPUs (Intel Xeon).", "r²SCAN single point, 11 runs (spin-polarised): from 23 s (6 atoms, 108 k-points) to 3.8 min (6 atoms, 7×7×7 k-mesh, light settings) on 4 vCPUs (Intel Xeon), summing to 21 min.", "r²SCAN single point, 4 runs (12 atoms, spin-polarised, light settings): from 32 s (216 k-points) to 87 s (200 k-points) on 16 vCPUs (Intel Xeon), summing to 3.5 min.", "r²SCAN relaxation, 3 runs (6 atoms, spin-polarised): from 51 s (7×7×7 k-mesh, 6 steps) to 1.7 min (1,024 k-points, 5 steps) on 16 vCPUs (Intel Xeon), summing to 3.6 min.", "r²SCAN single point with band energies (6 atoms, 1,024 k-points, bands at 247 k-points, spin-polarised): 53 s on 16 vCPUs (Intel Xeon).", "r²SCAN single point with density of states (6 atoms, 243 k-points, 1,944-point k-mesh for the density of states, spin-polarised): 19 s on 16 vCPUs (Intel Xeon).", "r²SCAN+SOC single point with density of states (6 atoms, 243 k-points, 1,944-point k-mesh for the density of states): 2.1 min on 16 vCPUs (Intel Xeon).", "Together these used 4.2 vCPU-hours."]}}